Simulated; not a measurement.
{"formula": "Rb2PtRh2S4", "space_group": "Fmmm", "property": "magnetic ground state among collinear orders", "method": {"name": "r²SCAN", "program": "dft", "known_error": "On metals with no moment on V to Ni or in an f shell in our tests, it told rightly whether a magnet has a net moment or is an antiferromagnet in 4 of 7, gave moments to 7 of 18 that have no magnetic order, and made weak magnets' moments several times too large. Its competing phases and elements may have used any of our builds. Put on one zero, their energies agreed within 0.13 meV per atom in nine of ten, but about one magnetic run in fifty ended in another state."}, "notes": ["The moments are spins alone, and a site's is that within a sphere whose radius is about 0.4 of its atom's shortest bond.", "The values with spin–orbit coupling rest on a further run, with no atom moved and the spins started along c. All the others leave it out.", "The magnetic orders were compared without spin–orbit coupling, which is strong on Rh, and can change which is lowest.", "r²SCAN can give a metal moments that are too large, or that the real one lacks, and can choose the wrong order."], "caution": "Some of these results are doubtful; see the notes after them.", "values": {"magnetic_order": "antiferromagnetic", "kind_of_order_is_decided_in_this_method": false, "net_moment_μB_per_formula_unit": 0.0, "site_moments_μB": {"Pt": [0.15, -0.15], "Rh": [0.67, -0.67], "S": [0.06, -0.06]}, "with_spin_orbit": {"sizes_of_spin_moments_μB": {"Rh": 0.66}}, "without_it_on_the_same_k_points": {"sizes_of_spin_moments_μB": {"Rh": 0.67}}, "list_of_orders": [{"order": "the ground state's order (spins opposed in none of the Rh–Rh pairs at 3.01 Å, none at 5.31 Å and all at 6.84 Å)", "energy_meV_per_magnetic_atom": -0.8}, {"order": "parallel spins", "energy_meV_per_magnetic_atom": 0}, {"order": "spins opposed in none of the Rh–Rh pairs at 3.01 Å, all at 5.31 Å and all at 6.84 Å", "energy_meV_per_magnetic_atom": 10.4}, {"order": "spins opposed in none of the Rh–Rh pairs at 3.01 Å, all at 5.31 Å and half at 6.84 Å", "energy_meV_per_magnetic_atom": 10.6}, {"order": "spins opposed in all of the Rh–Rh pairs at 3.01 Å, all at 5.31 Å and all at 6.84 Å (0.4 μB on Rh)", "energy_meV_per_magnetic_atom": 62}]}, "structure": {"cell": {"a": 6.016, "b": 10.63, "c": 13.681}, "sites": [["Rb", "8i", 0, 0, 0.3431], ["Pt", "4a", 0, 0, 0], ["Rh", "8e", 0.25, 0.25, 0], ["S", "16m", 0, 0.1653, 0.1138]], "relaxed_in": "r²SCAN", "starting_structure": "a calculated one from the Open Quantum Materials Database"}, "ground_state": {"method": "r²SCAN", "program": "dft", "energy_above_hull_meV_per_atom": 48}, "notes_on_the_results": {"notes": ["By their coarse meshes of k-points, the list's energies can be several meV off.", "The magnetic order is undecided, since the lowest states are too close to rank with confidence. One of them has a net moment of 2.0 μB per formula unit, and the values are for another. Spins are parallel out to 6.11 Å, and opposed in all of the Rh–Rh pairs at 6.84 Å and in all at 7.47 Å. The spins form alternating (001) layers, 6.8 Å apart.", "This is the lowest state found from 11 collinear starts. The list's distances and energies, per Rh, are from rougher runs with fewer k-points, on the structure relaxed from parallel spins. With the full k-points, and relaxed only where that promised a gain, this state lies 0.8 meV per Rh below parallel spins. Relaxing this order promised next to no gain, so its structure is the one to which the parallel start relaxed. The list leaves out further states, from +10.8 up."]}}